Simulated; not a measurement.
{"formula": "Ti5Al2C3", "space_group": "R-3m", "property": "phonon-limited electrical resistivity", "method": {"name": "Harmonic phonons and their coupling to the electrons by linear response in r²SCAN, without spin–orbit coupling, and then the Boltzmann equation, whose result our own script scales to the converged plasma energy", "program": "dft", "known_error": "In our tests it gave 0.35 to 1.6 times the measured resistivities of 37 compounds, and typically 0.85 times."}, "notes": ["The mesh of phonons stands for a supercell 12 Å wide. The electrons' smearing of 0.4 eV, with which the phonons were calculated, can hide a weak charge-density wave. For the sums over the Fermi surface, the phonons and their coupling were interpolated onto a much denser mesh.", "The resistivity that is given without an axis is the inverse of the conductivity's mean over directions, the mean free path is a mean too, and the plasma energy a root mean square.", "The wire is a square one along the best of three directions at right angles, whose walls scatter every electron diffusely. Wires in other directions may differ: in our two tests on cubic metals, they gave up to 7% more in NiAl, and about twice as much in ReO₃.", "In our tests on 20 superconductors, λ in r²SCAN was typically 1.5 times the value inferred from experiment."], "caution": "Some of these results are doubtful; see the notes after them.", "values": {"resistivity_300K_microohm_cm": 16, "resistivity_by_axis_300K_microohm_cm": {"a": 11, "c": 79}, "resistivity_rise_300K_percent_per_K": 0.45, "resistivity_77K_microohm_cm": 0.96, "resistivity_of_8nm_wire_along_best_of_three_axes_300K_microohm_cm": 21, "current_weighted_mean_free_path_300K_nm": 12, "drude_lifetime_300K_fs": 26, "electronic_thermal_conductivity_by_wiedemann_franz_300K_W_per_m_K": 46, "plasma_energy_eV": 3.5, "plasma_energy_by_axis_eV": {"a": 4.1, "c": 1.5}, "root_mean_square_fermi_speed_1e6_m_per_s": 0.45, "states_of_both_spins_at_fermi_level_per_eV_per_atom": 0.3, "electron_phonon_coupling_lambda": 0.18, "transport_electron_phonon_coupling": 0.19, "phonon_energy_below_which_half_of_the_transport_coupling_lies_meV": 34, "phonon_energy_below_which_half_of_the_resistivity_at_77K_lies_meV": 25}, "structure": {"cell": {"a": 3.064, "c": 48.534}, "sites": [["Ti", "3a", 0, 0, 0], ["Ti", "6c", 0, 0, 0.1903], ["Ti", "6c", 0, 0, 0.2845], ["Al", "6c", 0, 0, 0.0961], ["C", "3b", 0, 0, 0.5], ["C", "6c", 0, 0, 0.36]], "relaxed_in": "r²SCAN", "starting_structure": "a calculated one from the Materials Project"}, "ground_state": {"method": "r²SCAN", "program": "dft", "energy_above_hull_meV_per_atom": 0, "magnetic_order": "none"}, "notes_on_the_results": {"notes": ["In μΩ cm, the resistivity is 1207 times the transport coupling, λ_tr, over the square of the plasma energy in eV, times 0.82 for how fully 300 K excites the phonons, and times 0.98 for the rest: the current favours the states that scatter least, and the bands change within kT of the Fermi level. The rise with temperature and the value at 77 K are by Ziman's formula, which at 77 K lay 10 to 80% above the full Boltzmann equation in our tests.", "The mean free path isn't scaled to the converged plasma energy, and its convergence with the mesh for the Fermi surface wasn't checked. With an eighth of the points on the mesh for the Fermi surface, the resistivity comes out 4% lower, and changes by up to 6% along single directions, and the wire's differs by 2%. That is usually mostly the coarser mesh's own error, and no error bar. The full mesh's density of states is within 3% of the converged one. The phonons' own mesh wasn't refined. At q = (0, 0, 1.5) and q = (0.5, 0, 0.5) in the reciprocal axes of the cell that is given, where a distortion would double the primitive cell, the phonons are merely interpolated, so an instability there could be missed."]}, "run_times": {"this_property": ["r²SCAN single point, 2 runs (10 atoms): 7 s (100 k-points) and 15 s (676 k-points) on 4 vCPUs (AMD EPYC).", "r²SCAN relaxation (10 atoms, 361 k-points, 4 steps): 7 s on 16 vCPUs (Intel Xeon).", "r²SCAN DFPT electron–phonon coupling with its ground state, Boltzmann resistivity and Eliashberg equations (10 atoms, 432 k-points, 16-point q-mesh, 8,192-point fine k- and q-mesh): 2.9 h on 60 vCPUs (Intel Xeon).", "Together these used 176 vCPU-hours."]}}